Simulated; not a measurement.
{"formula": "Ba3GeO5", "space_group": "R3m", "property": "refractive index and optical absorption", "method": {"name": "r²SCAN by independent particles, moved to HSE06's gap, without excitons, local fields, phonons or spin–orbit coupling", "program": "dft", "known_error": "In our tests on 54 crystals with direct gaps over 1.2 eV, it missed the refractive index measured below the gap by 3% on average, while Abbe numbers were about a quarter too high, and absorption near the edge was often only half the measured."}, "notes": ["The remaining notes are on the crystal's structure and ground state.", "The gap in r²SCAN is typically 20 to 30% too narrow, by our tests."], "structure": {"cell": {"a": 7.97, "c": 28.651}, "sites": [["Ba", "9b", 0.1569, 0.8431, 0], ["Ba", "9b", 0.1709, 0.8291, 0.7739], ["Ba", "9b", 0.1718, 0.8282, 0.5516], ["Ge", "3a", 0, 0, 0.226], ["Ge", "3a", 0, 0, 0.443], ["Ge", "3a", 0, 0, 0.6618], ["O", "3a", 0, 0, 0.0584], ["O", "3a", 0, 0, 0.288], ["O", "3a", 0, 0, 0.5042], ["O", "3a", 0, 0, 0.6004], ["O", "3a", 0, 0, 0.8185], ["O", "3a", 0, 0, 0.9421], ["O", "9b", 0.1208, 0.8792, 0.6819], ["O", "9b", 0.2122, 0.7878, 0.0898], ["O", "9b", 0.2125, 0.7875, 0.872]], "relaxed_in": "r²SCAN", "starting_structure": "a calculated one from the Materials Project"}, "values": {"refractive_index_at_long_wavelengths": 1.81, "electronic_permittivity": 3.27, "refractive_index_at_589_nm": 1.84, "refractive_index_at_589_nm_by_polarisation": {"across c": 1.84, "along c": 1.83}, "birefringence_at_long_wavelengths": 0.01, "birefringence_at_589_nm": 0.01, "abbe_number": 38, "onset_of_direct_absorption_at_1_per_μm_eV": 4.38, "onset_above_band_gap_eV": 0.28, "onset_of_direct_absorption_at_10_per_μm_eV": 5.77, "direct_absorption_at_589_nm_per_μm": 0, "efficiency_of_an_ideal_solar_cell_0.5_μm_thick_by_direct_absorption_percent": 0.0}, "measured": ["Measured on Ba3GeO5 (tetragonal): refractive index 1.91 (at 589 nm, greatest principal value).", "Measured on Ba3GeO5 (tetragonal): refractive index 1.9 (at 589 nm, least principal value)."], "ground_state": {"method": "r²SCAN", "program": "dft", "energy_above_hull_meV_per_atom": 60, "magnetic_order": "none"}, "notes_on_the_results": {"notes": ["Every transition is moved up by 0.95 eV, which makes the least direct gap 4.10 eV, as in HSE06. That is also its band gap.", "The transition across r²SCAN's least direct gap, at Γ, is weak: its Kane energy 2|p|²/m is 0.44 eV, as a mean over polarisations (0.66 across c and 0.00 along c). That is summed over the 2 transitions within about 0.03 eV of the lowest. The first transition at that point whose mean Kane energy is 1 eV or more lies 1.53 eV higher.", "Some polarisation reaches 1 per μm at 4.31 eV, and at 4.84 eV all of them do, a spread of 0.54 eV. By axis, it is first reached at 4.84 eV across c and 4.31 eV along c.", "Up to 11 eV, the mean ε₂, smoothed, has peaks of 3.9 at 8.1 eV and 3.6 at 10.6 eV.", "The onsets share the error of HSE06's gap. In our tests on crystals other than halides to which it gave 4 to 6 eV, HSE06 missed 14 measured band gaps by 0.4 eV on average, nearly always too narrow, and 28 edges of absorption by as much, either way.", "The remaining notes are on the crystal's structure and ground state.", "The crystal lies 60 meV per atom above another structure of this formula, one from the Materials Project in space group P4/ncc."]}, "run_times": {"this_property": ["HSE06 single point with band energies (27 atoms, 16 k-points, bands at 2 k-points): 69 s on 16 vCPUs (AMD EPYC).", "r²SCAN single point with independent-particle optics, 2 runs (27 atoms, 36 k-points): 65 s (1 k-point for the optics, 93 empty bands) and 25 min (147 empty bands) on 4 vCPUs (AMD EPYC).", "Together these used 2.0 vCPU-hours."]}}